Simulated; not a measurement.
{"material": "amorphous SiO₂/largely crystalline HfO₂ with an oxide layer of 75% Y and 25% La", "family": "dipole layers between amorphous silica and largely crystalline hafnia", "design": {"dopant": "Y", "codopant": "La", "share": 25}, "added_cations_1e14_per_cm2": {"La": 1.81, "Y": 5.44}, "method": "Learned potentials made this structure. NEP89 quenched the two films, and PET-MAD relaxed them, and then, with every mass set to 25 u, melted the middle of the stack at 5000 K, held it at 3200 K for 4.5 ps, cooled it to 1400 K in 9 ps and then to 100 K, and relaxed it. r²SCAN at 500 eV (PAW, Γ point, dipole correction) then relaxed it for up to 12 steps, towards 0.12 eV/Å. Atoms tagged 0 stayed where the potentials put them, and those tagged 2 moved as one body. The undoped stacks' and crystalline oxides' values were calculated beforehand in the DFT code, with the same PAW files. A threshold shift is the vacuum step of a blank, which is the same stack with a layer of HfO₂, less this stack's.", "check_against_measurements": "This method missed its check: for six elements, differences between mean shifts were 0.32 V off, where 0.25 was allowed and predicting no change gives 0.44. That supports a large change's direction, and not its size. The other quantities are unchecked. Measured with Y alone, in other stacks: −0.14 V for 0.1 nm of its oxide, and −0.22 V for 0.7 nm (Zheng et al., IEEE Transactions on Electron Devices, 2022).", "limits": "There is no silicon channel, gate metal or fixed charge, and the layer was put at the interface by hand. The potentials have no explicit long-range electrostatics. PET-MAD's energies favour large dipoles more than r²SCAN's do, so it probably exaggerates differences between layers. The slab's free faces can set its gap. The melt's height is fixed by an assumed volume for each oxide, which the added thickness mostly repeats.", "note": "This is one small glass. Its step scatters from glass to glass by 0.6 to 1.2 V, depending on the layer, so only the mean of many is a prediction. A state's shares are as the DFT code divides it among the atoms, and another division would give other shares.", "zero_of_the_shifts": "The blank only adds HfO₂ to HfO₂, which should shift nothing, yet its vacuum step lies 0.26 ± 0.05 V from that of the stack with no layer, for an unknown cause. So the zero of these shifts is unsure by about that much, and those from the blank were mostly more negative than the measured ones.", "threshold_shift_of_all_cells_V": {"mean": -0.357, "standard_error": 0.072, "cells": 128, "mean_from_the_stack_with_no_layer": -0.092}, "r2SCAN": {"vacuum_step_hafnia_less_silica_eV": -0.585, "slab_gap_eV": 4.24, "highest_filled_state_shares": {"O": 0.95, "Si": 0.0, "Hf": 0.04, "Y": 0.0, "La": 0.0}, "lowest_empty_state_shares": {"O": 0.62, "Si": 0.34, "Hf": 0.0, "Y": 0.01, "La": 0.03}, "threshold_shift_V": -1.075, "largest_force_left_eV_per_angstrom": 0.677, "dopants": {"La": {"effective_coordination_number": 5.01, "oxygen_bond_angstrom": 2.415, "share_of_its_oxygens_on_Si": 0.75, "share_of_its_oxygens_on_Hf": 0.33}, "Y": {"effective_coordination_number": 5.48, "oxygen_bond_angstrom": 2.26, "share_of_its_oxygens_on_Si": 0.28, "share_of_its_oxygens_on_Hf": 0.84}}, "Si_O_Si_bridges": 41, "oxygens_on_one_Si": 13, "O_O_bonds": 0}, "structure_from_the_learned_potentials": {"cell_angstrom": [10.5, 10.5, 30.0], "elements": "O O O O O O Si O O O O Si O Si O O O O O O Si Si O O O Si O O Si Si O O Si O O O Si Si O O O Si O Si O Si O O O O O Si Si Si O O Si Si O Si O Si O Si O O O Si O O O Si O Hf Hf O O Hf O Hf Hf O O Hf O O Hf O O O O O Hf Hf Hf O O O O O O Hf O Hf O O O Hf O Hf O Hf Hf Hf O O Hf O O O O O O Hf O O O O O O O O Hf O O O Hf Hf O O Hf Hf O O O Y O Y O O O O O Y O La La O O O Y Y O Y", "tags": "01110010100100101010101110010100001011001011010001100111001001001101110112221122112222222111111122212222122211122111112121111222112112212122211111111111111111111111", "positions_angstrom": [[5.513, 0.102, 5.801], [9.666, 0.755, 10.182], [2.21, 5.884, 13.315], [5.972, 7.024, 10.745], [1.048, 9.253, 6.565], [4.401, 6.578, 8.69], [4.322, 3.116, 9.75], [0.268, 1.223, 5.76], [6.924, 10.373, 14.633], [9.171, 1.807, 7.746], [7.974, 6.078, 5.632], [6.502, 1.063, 15.694], [6.774, 4.021, 6.61], [9.333, 6.546, 8.374], [8.28, 0.112, 12.464], [2.059, 8.61, 8.879], [9.655, 8.83, 11.182], [5.366, 3.629, 8.692], [9.449, 6.534, 9.952], [2.837, 3.448, 9.252], [5.078, 7.735, 9.634], [8.251, 4.642, 6.411], [5.8, 6.098, 13.282], [8.058, 6.781, 12.133], [5.289, 0.502, 16.614], [6.03, 10.327, 8.816], [4.247, 4.987, 6.648], [6.256, 0.263, 10.32], [10.263, 1.562, 8.899], [2.51, 8.79, 10.378], [8.074, 7.434, 7.819], [4.642, 2.486, 6.393], [9.298, 1.867, 6.126], [9.106, 3.44, 5.689], [2.621, 0.858, 17.259], [2.879, 0.58, 6.3], [7.77, 9.482, 13.581], [1.527, 6.165, 11.93], [4.71, 0.629, 8.275], [7.489, 8.835, 5.705], [5.617, 6.341, 16.454], [4.408, 0.924, 6.685], [2.034, 7.519, 11.226], [1.9, 0.736, 12.002], [7.22, 0.104, 7.762], [6.488, 7.1, 12.299], [5.75, 8.758, 8.578], [9.016, 5.047, 7.8], [2.831, 7.26, 6.744], [1.812, 2.309, 11.5], [1.958, 10.25, 10.707], [1.318, 0.357, 6.681], [1.547, 7.996, 7.471], [1.553, 3.402, 10.331], [0.008, 6.618, 12.338], [1.476, 4.89, 10.927], [7.268, 7.373, 6.386], [4.265, 6.544, 7.068], [6.518, 8.696, 12.815], [5.257, 3.793, 7.079], [1.049, 0.831, 8.218], [9.376, 3.883, 15.108], [5.643, 7.14, 6.425], [7.098, 10.354, 6.15], [4.71, 2.668, 11.161], [4.113, 8.732, 10.496], [0.276, 7.023, 7.754], [9.632, 10.412, 11.568], [8.044, 3.87, 14.268], [0.263, 3.007, 9.471], [8.124, 0.929, 5.488], [9.366, 7.248, 11.385], [2.177, 4.764, 20.849], [0.421, 1.848, 24.081], [0.421, 7.103, 24.079], [5.674, 3.001, 24.503], [9.902, 7.715, 17.032], [2.33, 3.451, 19.182], [9.175, 8.253, 24.504], [9.172, 9.688, 22.975], [0.354, 0.547, 20.365], [9.17, 1.599, 19.931], [2.166, 8.251, 24.505], [7.421, 7.104, 24.084], [7.42, 0.599, 22.495], [3.92, 0.599, 22.493], [2.171, 4.437, 22.982], [5.672, 8.252, 24.512], [9.172, 5.81, 24.453], [1.966, 6.096, 16.23], [5.655, 10.174, 20.88], [9.149, 6.79, 19.581], [3.973, 2.156, 16.28], [3.846, 5.474, 16.932], [7.484, 0.307, 20.266], [3.686, 7.299, 17.953], [7.424, 3.325, 22.688], [3.921, 5.85, 22.497], [0.424, 5.842, 22.5], [1.168, 9.629, 15.802], [0.423, 3.316, 22.69], [3.92, 7.101, 24.084], [5.668, 0.561, 24.449], [2.17, 9.686, 22.974], [2.522, 3.573, 17.165], [0.421, 8.566, 22.681], [2.174, 5.808, 24.454], [5.673, 4.441, 22.978], [9.041, 4.056, 16.728], [3.792, 0.422, 20.31], [1.82, 1.828, 20.197], [5.671, 9.689, 22.98], [9.175, 4.439, 22.982], [7.449, 5.694, 20.331], [5.325, 3.572, 17.12], [0.414, 9.813, 18.773], [1.042, 1.129, 16.048], [7.59, 9.456, 18.65], [2.169, 2.998, 24.511], [9.161, 4.702, 20.979], [3.922, 3.324, 22.693], [3.934, 4.844, 18.932], [0.491, 4.38, 18.939], [5.675, 3.469, 19.079], [7.778, 1.592, 16.507], [9.17, 0.558, 24.448], [3.922, 8.572, 22.695], [0.42, 0.592, 22.496], [7.552, 4.312, 18.866], [5.655, 2.135, 14.749], [7.42, 5.851, 22.5], [10.394, 1.738, 17.545], [9.371, 8.571, 18.74], [9.172, 3.0, 24.508], [5.669, 5.81, 24.452], [6.008, 7.04, 19.679], [7.422, 1.855, 24.077], [0.367, 5.748, 20.428], [7.42, 8.573, 22.693], [2.17, 0.556, 24.446], [3.92, 1.851, 24.078], [8.649, 2.523, 18.058], [2.147, 9.86, 20.888], [9.181, 9.657, 20.811], [0.391, 0.331, 12.554], [3.724, 6.578, 20.206], [4.066, 9.598, 18.886], [6.121, 4.686, 14.883], [0.022, 2.731, 14.904], [5.791, 4.549, 20.852], [3.222, 0.417, 12.816], [1.462, 7.152, 19.519], [2.515, 2.025, 14.916], [1.885, 4.209, 14.693], [6.814, 1.78, 19.096], [5.414, 0.76, 12.391], [0.45, 7.736, 14.694], [10.292, 5.278, 14.977], [3.973, 4.352, 15.151], [8.96, 8.625, 14.139], [0.033, 5.647, 17.229], [2.233, 9.016, 17.828], [4.125, 2.229, 19.455], [5.659, 8.241, 17.898]]}, "structure_after_r2SCAN": {"cell_angstrom": [10.5, 10.5, 30.0], "elements": "O O O O O O Si O O O O Si O Si O O O O O O Si Si O O O Si O O Si Si O O Si O O O Si Si O O O Si O Si O Si O O O O O Si Si Si O O Si Si O Si O Si O Si O O O Si O O O Si O Hf Hf O O Hf O Hf Hf O O Hf O O Hf O O O O O Hf Hf Hf O O O O O O Hf O Hf O O O Hf O Hf O Hf Hf Hf O O Hf O O O O O O Hf O O O O O O O O Hf O O O Hf Hf O O Hf Hf O O O Y O Y O O O O O Y O La La O O O Y Y O Y", "tags": "01110010100100101010101110010100001011001011010001100111001001001101110112221122112222222111111122212222122211122111112121111222112112212122211111111111111111111111", "positions_angstrom": [[5.513, 0.102, 5.801], [9.677, 0.739, 10.172], [2.117, 5.673, 13.33], [5.951, 7.044, 10.772], [1.048, 9.253, 6.565], [4.401, 6.578, 8.69], [4.322, 3.195, 9.774], [0.268, 1.223, 5.76], [6.895, 10.556, 14.544], [9.171, 1.807, 7.746], [7.974, 6.078, 5.632], [6.302, 1.116, 15.661], [6.774, 4.021, 6.61], [9.333, 6.546, 8.374], [8.306, 0.117, 12.443], [2.059, 8.61, 8.879], [9.715, 8.827, 11.21], [5.366, 3.629, 8.692], [9.422, 6.552, 9.958], [2.837, 3.448, 9.252], [5.07, 7.741, 9.639], [8.251, 4.642, 6.411], [5.786, 6.187, 13.341], [8.037, 6.864, 12.155], [4.965, 0.484, 16.344], [6.03, 10.327, 8.816], [4.247, 4.987, 6.648], [6.272, 0.278, 10.308], [10.263, 1.562, 8.899], [2.482, 8.779, 10.396], [8.074, 7.434, 7.819], [4.642, 2.486, 6.393], [9.298, 1.867, 6.126], [9.106, 3.44, 5.689], [2.318, 1.339, 17.439], [2.879, 0.58, 6.3], [7.742, 9.562, 13.599], [1.501, 6.148, 11.964], [4.71, 0.629, 8.275], [7.489, 8.835, 5.705], [5.245, 6.189, 16.643], [4.408, 0.924, 6.685], [2.026, 7.519, 11.288], [1.919, 0.763, 12.002], [7.22, 0.104, 7.762], [6.462, 7.175, 12.326], [5.75, 8.758, 8.578], [9.016, 5.047, 7.8], [2.831, 7.26, 6.744], [1.802, 2.351, 11.512], [1.954, 10.252, 10.72], [1.318, 0.357, 6.681], [1.547, 7.996, 7.471], [1.541, 3.428, 10.322], [-0.028, 6.578, 12.369], [1.444, 4.937, 10.861], [7.268, 7.373, 6.386], [4.265, 6.544, 7.068], [6.493, 8.769, 12.83], [5.257, 3.793, 7.079], [1.049, 0.831, 8.218], [9.172, 3.704, 15.333], [5.643, 7.14, 6.425], [7.098, 10.354, 6.15], [4.719, 2.788, 11.19], [4.086, 8.724, 10.484], [0.276, 7.023, 7.754], [9.668, 10.414, 11.574], [7.822, 3.947, 14.56], [0.258, 3.006, 9.466], [8.124, 0.929, 5.488], [9.367, 7.259, 11.401], [1.809, 4.033, 20.935], [0.072, 1.165, 24.212], [0.072, 6.42, 24.21], [5.324, 2.318, 24.633], [9.666, 7.234, 17.21], [1.972, 2.77, 19.028], [8.826, 7.57, 24.635], [8.823, 9.005, 23.106], [0.04, -0.094, 20.519], [8.908, 1.014, 20.049], [1.817, 7.568, 24.636], [7.072, 6.422, 24.215], [7.071, -0.084, 22.625], [3.571, -0.084, 22.623], [1.822, 3.754, 23.113], [5.322, 7.569, 24.642], [8.822, 5.128, 24.584], [1.858, 6.497, 16.473], [5.305, 9.541, 20.89], [8.768, 6.177, 19.865], [3.754, 2.096, 16.076], [3.489, 5.265, 17.105], [7.173, -0.228, 20.374], [3.456, 6.76, 18.592], [7.075, 2.642, 22.819], [3.572, 5.167, 22.628], [0.075, 5.159, 22.63], [1.103, 9.404, 16.053], [0.074, 2.633, 22.821], [3.571, 6.418, 24.214], [5.319, -0.122, 24.58], [1.821, 9.003, 23.105], [1.814, 3.836, 17.033], [0.072, 7.883, 22.812], [1.825, 5.126, 24.585], [5.324, 3.758, 23.109], [8.956, 3.788, 16.956], [3.428, -0.148, 20.375], [1.492, 1.151, 20.148], [5.322, 9.006, 23.111], [8.826, 3.756, 23.112], [7.139, 5.126, 20.499], [4.893, 3.314, 17.228], [0.074, 9.171, 18.945], [0.798, 0.902, 16.128], [7.308, 8.924, 18.788], [1.82, 2.315, 24.641], [8.786, 3.972, 21.108], [3.572, 2.641, 22.824], [3.505, 4.203, 18.96], [0.016, 3.56, 19.079], [5.333, 2.919, 19.145], [7.409, 1.615, 16.681], [8.821, -0.125, 24.579], [3.573, 7.89, 22.826], [0.071, -0.091, 22.627], [7.164, 3.867, 18.969], [5.541, 2.235, 14.68], [7.071, 5.168, 22.631], [10.012, 1.21, 17.538], [9.039, 7.914, 18.96], [8.822, 2.317, 24.638], [5.32, 5.127, 24.583], [5.75, 6.504, 19.965], [7.072, 1.172, 24.208], [-0.014, 4.952, 20.545], [7.071, 7.89, 22.824], [1.821, -0.127, 24.577], [3.571, 1.168, 24.209], [8.494, 2.223, 18.294], [1.839, 9.2, 21.013], [8.831, 9.07, 20.964], [0.411, 0.375, 12.551], [3.67, 5.67, 20.498], [3.592, 9.324, 18.715], [5.853, 4.747, 14.941], [-0.314, 2.463, 14.986], [5.343, 4.013, 20.943], [3.279, 0.486, 12.759], [0.839, 6.307, 19.327], [2.198, 1.816, 14.836], [1.613, 3.912, 14.574], [6.559, 1.311, 19.252], [5.463, 0.83, 12.368], [0.193, 7.513, 14.962], [10.246, 5.01, 15.157], [3.685, 4.189, 15.217], [8.875, 8.704, 14.251], [0.12, 5.188, 17.44], [1.798, 8.172, 18.011], [3.835, 1.754, 19.796], [5.297, 7.871, 18.294]]}, "run_times": ["melt and quench of 2 cells with the learned potential PET-MAD, 64 runs (164 atoms): 2,254 to 5,238 s each on 4 vCPUs (AMD EPYC, Intel Xeon).", "r²SCAN relaxation, 128 runs (164 atoms): 128 to 759 s each on 16 vCPUs (AMD EPYC, Intel Xeon).", "HSE06 single point, 4 runs (164 atoms): 476 to 512 s each on 16 vCPUs (AMD EPYC)."]}